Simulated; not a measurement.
{"formula": "La8Rh3Pt2", "space_group": "C2/m", "property": "plasma frequency and Fermi velocity", "method": {"name": "r²SCAN", "program": "The DFT code and BoltzTraP2 26.3.1", "known_error": "In our tests on 28 metals, its plasma frequencies missed the measured ones by 13% in the median and were mostly too high, most of all in the magnets Fe and FeSn, at 1.7 and 2.6 times the measured."}, "notes": ["BoltzTraP2 interpolated the bands from 2905 irreducible k-points. The sums over the Fermi surface are at 300 K, without spin–orbit coupling. The plasma frequency is Drude's, unscreened. All electrons are taken to have one mean free path λ, which isn't calculated. Correlations that make electrons heavier are left out."], "structure": {"cell": {"a": 15.183, "b": 8.145, "c": 7.052, "beta": 108.23}, "sites": [["La", "4i", 0.1128, 0, 0.4188], ["La", "4i", 0.3895, 0, 0.5986], ["La", "8j", 0.1197, 0.2387, 0.9075], ["Rh", "2a", 0, 0, 0], ["Rh", "4h", 0, 0.2583, 0.5], ["Pt", "4i", 0.2569, 0, 0.8351]], "relaxed_in": "r²SCAN", "starting_structure": "a calculated one from the Alexandria database"}, "values": {"plasma_frequency_eV": 1.98, "rms_fermi_velocity_1e5_m_per_s": 2.5, "resistivity_times_mean_free_path_1e-16_ohm_m2": 34.3, "lowest_plasma_frequency_eV": 1.74, "highest_plasma_frequency_eV": 2.21, "resistivity_times_mean_free_path_along_best_axis_1e-16_ohm_m2": 28.7, "resistivity_times_mean_free_path_along_worst_axis_1e-16_ohm_m2": 41.9}, "ground_state": {"method": "r²SCAN", "program": "dft", "energy_above_hull_meV_per_atom": 60, "magnetic_order": "none"}, "notes_on_the_results": {"notes": ["The plasma frequency is 2.21 eV at 3° from the normal to the bc plane, 1.96 along b and 1.74 at 3° from c, with a root mean square of 1.98. On their own k-mesh, these sums have 0.76 states per eV and atom at the Fermi level.", "The resistivity times λ is 28.7 × 10⁻¹⁶ Ω m² at 7° from the normal to the bc plane, 34.7 along b and 41.9 at 7° from c, with a harmonic mean of 34.3."]}, "run_times": {"this_property": ["r²SCAN single point with band energies, 12 runs (13 atoms, 120 k-points): from 34 s (bands at 320 k-points) to 3.2 min (bands at 969 k-points) on 16 vCPUs, summing to 15 min.", "BoltzTraP2, band interpolation and Boltzmann transport, 5 runs (13 atoms, 8 bands): from 3 s (59 irreducible k-points) to 63 s (2,905 irreducible k-points) on 4 vCPUs (AMD EPYC), summing to 82 s.", "Together these used 4.1 vCPU-hours."]}}